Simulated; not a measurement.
{"material": "amorphous Ge₃₂Si₂₆Ti₂₂Ta₂₀ oxide", "nominal_atomic_percent": {"Ge": 10.32, "O": 67.74, "Si": 8.39, "Ta": 6.45, "Ti": 7.1}, "how_its_cells_were_made": "The learned potential PET-MAD-S 1.6 cooled 6 melts of about 98 atoms (starting temperature 3600 to 4100 K) at 79 to 89 K/ps, with its pressure corrected to DFT's, to 45% of their starting temperature, and then to 300 K in a few ps. VASP, in r²SCAN+rVV10 without spin, then relaxed each glass's atoms and volume at 0 K. Springs kept the hot anions from pairing. So fast a quench leaves more disorder than a real glass has, and the composition may really crystallise or unmix.", "cell": "Number 6 of 6. One cell's values scatter about the glass's.", "atoms_in_the_cell": {"Ge": 11, "O": 67, "Si": 8, "Ta": 6, "Ti": 7}, "structure": {"method": "A learned potential's quench, last relaxed in r²SCAN+rVV10 by our DFT code.", "cubic_cell_side_angstrom": 11.285, "positions_angstrom": {"Ge": [[8.03, 4.98, 4.11], [9.69, 8.97, 10.36], [3.04, 6.03, 5.44], [5.28, 6.68, 10.29], [2.07, 0.13, 9.0], [3.26, 1.43, 0.32], [0.97, 2.92, 10.93], [6.98, 10.19, 10.65], [8.67, 0.45, 5.84], [2.72, 3.69, 3.21], [7.36, 1.55, 3.14]], "O": [[0.89, 0.05, 2.63], [5.78, 7.47, 8.8], [10.44, 5.37, 9.85], [10.39, 0.18, 5.93], [11.05, 8.5, 2.35], [7.66, 8.72, 3.4], [4.53, 1.89, 10.51], [6.3, 3.7, 0.99], [1.98, 9.18, 1.03], [2.31, 6.89, 8.81], [4.53, 8.81, 2.18], [3.6, 0.64, 8.34], [3.15, 3.17, 8.6], [6.55, 5.1, 3.2], [4.44, 5.23, 9.78], [3.1, 4.46, 4.74], [1.81, 1.16, 10.46], [5.72, 2.32, 8.28], [1.58, 4.67, 10.5], [6.94, 5.5, 7.37], [10.19, 8.51, 5.43], [0.67, 0.35, 8.05], [1.13, 4.77, 7.8], [5.94, 2.55, 3.33], [8.81, 4.68, 0.79], [3.99, 7.42, 4.87], [8.16, 9.42, 9.62], [9.31, 10.64, 2.65], [7.15, 0.54, 10.09], [4.12, 4.24, 2.29], [8.27, 2.19, 1.76], [11.08, 2.56, 6.82], [3.76, 5.58, 6.98], [8.14, 0.89, 7.45], [9.47, 4.36, 3.36], [8.32, 6.71, 9.08], [1.04, 4.09, 2.98], [9.7, 5.22, 6.99], [7.49, 8.02, 6.85], [6.76, 11.23, 2.84], [10.98, 2.94, 0.87], [7.79, 3.97, 5.51], [0.11, 5.78, 1.14], [5.28, 9.92, 10.65], [2.89, 1.95, 3.47], [9.41, 7.57, 0.13], [7.56, 9.67, 0.92], [1.35, 8.9, 7.23], [2.35, 2.79, 0.89], [8.53, 3.4, 8.04], [8.38, 1.58, 4.55], [1.57, 0.82, 5.63], [0.94, 7.32, 10.81], [2.31, 7.21, 2.77], [7.95, 2.95, 10.41], [3.63, 11.28, 1.15], [8.35, 6.55, 4.72], [4.04, 7.61, 11.08], [6.74, 6.36, 11.19], [10.77, 8.65, 9.05], [1.64, 9.34, 4.42], [3.72, 10.47, 3.96], [2.3, 9.83, 9.7], [11.22, 2.78, 9.5], [1.4, 6.66, 5.52], [10.46, 10.2, 0.09], [7.91, 10.25, 5.48]], "Si": [[0.4, 5.79, 10.79], [8.2, 4.58, 6.94], [5.69, 3.92, 2.47], [7.85, 3.35, 0.68], [4.24, 2.04, 8.91], [7.13, 6.99, 8.03], [7.79, 10.03, 2.48], [0.29, 1.03, 6.61]], "Ta": [[3.85, 9.35, 0.57], [2.23, 0.26, 3.94], [8.36, 8.39, 5.2], [10.8, 4.01, 8.08], [2.95, 5.13, 8.59], [7.45, 1.92, 8.87]], "Ti": [[1.1, 7.63, 1.53], [10.76, 4.26, 2.09], [0.74, 8.35, 5.65], [10.88, 10.24, 1.87], [1.31, 8.4, 9.0], [3.33, 8.57, 3.65], [8.54, 6.14, 10.79]]}}, "density": {"method": "The volume that VASP's r²SCAN+rVV10 gave after the learned potential's quench.", "known_error": "It was 4% from the measured density (root mean square) in 45 oxide glasses and dense films.", "g_per_cm3": 4.06}, "thermal_conductivity": {"method": "Calculated by the harmonic theory of Allen and Feldman, in r²SCAN+rVV10 without spin, by our plane-wave PAW DFT code. That relaxed the cell's atoms again at its volume, to 0.003 eV/Å, and found its force constants by perturbation theory, at 500 eV and Γ. They were interpolated to 4×4×4 wavevectors, with the long-ranged forces of the Born charges. A mode's diffusivity sums its couplings to the others by the heat flux, and we gave that sum's delta function a Gaussian's standard deviation of 1.2 meV, which is four spacings of the lower half of the modes. The modes have Bose–Einstein statistics, and the structure is frozen at every temperature. Anharmonicity, the long free paths of sound waves, any electrons' heat and a film's interfaces are left out.", "known_error": "It usually reads low, and it failed its check on films. For about 55 bulk oxide glasses at room temperature, it gave a median 0.8 of the measured value, and 0.65 to 1.1 for eight in ten. About a quarter of those were measured as diffusivities, which we multiplied by our own heat capacities. For 19 oxide and nitride films the median was 0.8 too, but that range was 0.5 to 1.6, and it predicted the changes between one laboratory's films no better than assuming none. In–Zn and In–Ga–Zn oxides read 0.45 to 0.75, and no oxide of Hf or Zr could be checked. Other temperatures are nearly unchecked, and the cold values can be much lower still, as Si₃N₄'s was at 100 K.", "at_300_k_w_per_m_k": 0.612, "along_x_y_and_z_at_300_k_w_per_m_k": [0.51, 0.648, 0.679], "by_temperature_w_per_m_k": {"100 K": 0.354, "150 K": 0.458, "200 K": 0.526, "250 K": 0.575, "300 K": 0.612, "400 K": 0.665, "500 K": 0.698, "600 K": 0.719}}, "dielectric_response": {"method": "Perturbation theory in r²SCAN+rVV10 by our DFT code, on a shifted 2×2×2 mesh, with the ions' part from the harmonic modes at Γ. One soft mode can dominate that part in a cell.", "known_error": "These weren't themselves checked against measurements. In 356 oxide cells both constants were a median 2% above those of a method in VASP, whose static constant erred by about 25% against measured oxides. That one was 1.6 to 1.8 times too high for five of nine films with much La or Zr, and only 0.4 to 0.6 of the four highest measured constants, those of Nb₂O₅, SrTa₂O₆, LaLuO₃ and a bismuth borate.", "electronic_dielectric_constant": 3.13, "static_dielectric_constant": 8.55, "mean_born_charges_e": {"Ge": 3.72, "O": -1.96, "Si": 3.47, "Ta": 5.56, "Ti": 4.18}}, "run_times": ["r²SCAN+rVV10 relaxation, perturbation theory with a field and Allen–Feldman sums in our DFT code (99 atoms): 557 s on 16 vCPUs (AMD EPYC)."]}